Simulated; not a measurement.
{"formula": "B6P", "space_group": "R-3m", "property": "relaxed structure and ground state", "method": {"name": "B3LYP", "program": "dft", "in_general": "The crystal is relaxed with density functional theory in a plane-wave PAW code, using B3LYP, a hybrid functional that was fitted to molecules, with a fifth of exact exchange, with spin. DFT starts from a learned potential's guess (PET-MAD or PET-OMat) where that lies near the starting structure, and from the starting structure too where the guess goes far. A few collinear magnetic orders are tried wherever a moment survives, and the relaxation keeps the starting symmetry unless such an order lowers it. All this is at 0 K, for perfectly ordered crystals, without zero-point energy, spin–orbit coupling, a Hubbard U or long-range dispersion forces. Here r²SCAN relaxes each crystal first and searches its magnetic orders. B3LYP then relaxes it again on a coarser k-mesh, and its energy is corrected to the usual mesh by the change that r²SCAN shows between the two. In HSE06, where we tested it, that leaves an error of about 2 meV per atom in an insulator, and up to 20 in a metal. Where both functionals give a crystal no moments and a gap of over 0.15 eV, and r²SCAN shows that the coarser mesh displaces its structure, that is corrected in the same way."}, "structure": {"cell": {"a": 5.99, "c": 11.862}, "sites": [["B", "18h", 0.1048, 0.8952, 0.383], ["B", "18h", 0.1552, 0.8448, 0.5285], ["P", "6c", 0, 0, 0.095]], "relaxed_in": "B3LYP", "starting_structure": "a calculated one from the Materials Project", "before_relaxation": {"space_group": "R-3m", "cell": {"a": 5.979, "c": 11.828}, "sites": [["B", "18h", 0.1046, 0.8954, 0.3826], ["B", "18h", 0.1556, 0.8444, 0.5285], ["P", "6c", 0, 0, 0.0947]]}}, "values": {"volume_Å3_per_atom": 8.78, "density_g_per_cm3": 2.59, "formation_energy_eV_per_atom": -0.336, "band_gap_eV": 3.72, "least_direct_gap_eV": 4.09, "magnetic_order": "none"}, "notes_on_the_results": {"notes": ["Relaxed B₆P: space group R-3m, 14 atoms in the primitive cell, 8.78 Å³ per atom, 2.59 g/cm³", "Neighbours: B1 has 6 B at 1.74 to 1.88 Å. B2 has 5 B (2 at 1.75, 2 at 1.77 and 1 at 1.80 Å) and 1 P at 1.92 Å. P has 3 B at 1.92 Å and 1 P at 2.25 Å.", "Formation energy: −0.336 eV per atom, from α-rhombohedral B (space group R-3m) and black P (space group Cmce; measured enthalpies usually start from red P or else from white P, which lies higher).", "Magnetism: no moments.", "r²SCAN had relaxed the crystal to 8.72 Å³ per atom.", "Band gap (B3LYP): 3.72 eV, indirect, from the zone-boundary point k = (0, 0, 1.5) to the zone-boundary point k = (0.5, 0, 0.5). The least direct gap is 4.09 eV, at the zone-boundary point k = (0.5, 0, 0.5). On this structure r²SCAN's gap is 2.66 eV, and its least direct gap is 2.77 eV. Here k is in the reciprocal axes of the conventional cell."]}, "run_times": {"this_calculation": ["r²SCAN single point, 4 runs (14 atoms): from 3 s (50 k-points) to 7 s (7×7×7 k-mesh) on 4 vCPUs (AMD EPYC), summing to 23 s.", "r²SCAN relaxation (14 atoms, 80 k-points, 6 steps): 9 s on 4 vCPUs (AMD EPYC).", "B3LYP relaxation (14 atoms, 50 k-points, 6 steps): 12 s on 16 vCPUs (AMD EPYC).", "r²SCAN single point with band energies, 2 runs (14 atoms, 80 k-points): 3 s (bands at 25 k-points) and 5 s (bands at 74 k-points) on 4 vCPUs (AMD EPYC).", "B3LYP single point with band energies (14 atoms, 80 k-points, bands at 3 k-points): 8 s on 16 vCPUs (AMD EPYC).", "Together these used 8.0 vCPU-minutes."]}}